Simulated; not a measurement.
{"formula": "Eu2Be2GeO7", "space_group": "P-42_1m", "property": "Mössbauer parameters", "of": {"nucleus": "151Eu"}, "method": {"name": "r²SCAN", "program": "dft", "known_error": "In our tests its isomer shifts missed 26 measured ones by 1.3 mm/s on average, of a range of 14."}, "notes": ["The parameters are for atoms at rest. Velocities are for the γ ray of 21.54 keV. The coupling is eQVzz, for the ground level's tabulated quadrupole moment Q of +903 mb (Stone, IAEA, INDC(NDS)-0833, 2021).", "The isomer shift is against EuF₃, from the density at the nucleus by a straight line that is fitted to the measured shifts of 26 sites. It spreads the shifts of Eu(II) about half as widely again as they are measured. For Eu(III) it has held only in oxides and a fluoride. Beside Cl and Br, r²SCAN left that ion partly divalent, and its shift 4 mm/s too low. We haven't compared this nucleus's calculated couplings with measured ones.", "Spin–orbit coupling is left out, which can move the gradients at and beside Eu. In our tests it moved some heavy elements' by next to nothing, and Bi's in Bi₂Se₃ by over half.", "The gradients are those of the magnetic state, whose order, uneven filling of the orbitals or slight distortion can give a site a gradient or an asymmetry that the structure's symmetry forbids.", "The line was fitted to shifts from −13.6 to +0.8 mm/s, so one outside that range may be further off.", "The remaining notes are on the crystal's structure and ground state.", "r²SCAN puts Eu's filled 4f levels too high, which narrows the gap of a compound of divalent Eu or closes it, and its volume can be 5% too small. It also binds trivalent Eu too weakly, by about 0.6 eV for each Eu atom beyond its usual error, in our test against measurement.", "Beside the open 4f shell of trivalent Ce, Eu or Yb, the gap in r²SCAN usually opens at the 4f levels, and was 4 to 8 times too narrow in our tests on five oxides.", "r²SCAN can choose the wrong magnetic order, or give one to a crystal that really has none."], "caution": "The crystal's structure or ground state is in some doubt; see the notes after the results.", "structure": {"cell": {"a": 7.495, "c": 4.851}, "sites": [["Eu", "4e", 0.1599, 0.6599, 0.4999], ["Be", "4e", 0.3651, 0.8651, 0.0446], ["Ge", "2a", 0, 0, 0], ["O", "2c", 0, 0.5, 0.8225], ["O", "4e", 0.3578, 0.8578, 0.7187], ["O", "8f", 0.0785, 0.173, 0.7918]], "relaxed_in": "r²SCAN", "starting_structure": "a guess, made by putting other elements into another crystal's structure, and relaxing or resizing it with learned potentials"}, "values": {"sites": {"Eu": {"isomer_shift_mm_per_s": 1.1, "quadrupole_coupling_mm_per_s": null}}}, "ground_state": {"method": "r²SCAN", "program": "dft", "energy_above_hull_meV_per_atom": 0, "magnetic_order": "antiferromagnetic", "kind_of_order_is_decided_in_this_method": false}, "notes_on_the_results": {"notes": ["At Eu the calculation gives a quadrupole coupling eQVzz of −21.79 mm/s, from Vzz = −17.3 at 26° to its shortest bond (to O) and η = 0.38, with Vzz in 10²¹ V/m².", "No quadrupole coupling is given as a value, since the f shell isn't half full, and this calculation can't be relied on for which of its orbitals are filled.", "No hyperfine field is given, since in our tests at Eu and Gd its contact part was 3 to 8 times the whole measured field.", "The remaining notes are on the crystal's structure and ground state.", "Its Eu has a moment of about 6 μB, which marks it as trivalent, or nearly so. The real trivalent ion has no moment in its ground state, since its orbital moment, which is left out here, cancels its spin. r²SCAN also puts its one empty majority-spin 4f level at or just above the Fermi level, which closes any real gap or makes it far too narrow.", "The magnetic order is undecided, since the lowest states are too close to rank with confidence.", "The gap depends on the order: in r²SCAN and on the same k-points, another state, with a net moment of 6.0 μB per formula unit, has a gap that is 0.06 eV narrower.", "In its magnetic order, a distortion shifts atoms by up to 0.01 Å, which is averaged out in the structure that is given."]}, "run_times": {"this_property": ["r²SCAN single point with electric field gradients, with its SCF unconverged (24 atoms, 160 k-points, spin-polarised): 2.7 min on 16 vCPUs (AMD EPYC).", "r²SCAN single point with electric field gradients (24 atoms, 160 k-points, spin-polarised): 4.1 min on 16 vCPUs (AMD EPYC).", "Together these used 1.8 vCPU-hours."]}}